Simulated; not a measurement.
{"formula": "Sr3OS2", "space_group": "C2/c", "property": "refractive index and optical absorption", "method": {"name": "r²SCAN by independent particles, moved to HSE06's gap, without excitons, local fields, phonons or spin–orbit coupling", "program": "dft", "known_error": "In our tests on 54 crystals with direct gaps over 1.2 eV, it missed the refractive index measured below the gap by 3% on average, while Abbe numbers were about a quarter too high, and absorption near the edge was often only half the measured."}, "notes": ["The onsets share the error of HSE06's gap. In our tests on 150 semiconductors to which it gave 1 to 4 eV, HSE06 missed the measured gap by 0.3 eV on average, and was up to about 1 eV too narrow in ionic ones.", "The remaining notes are on the crystal's structure and ground state.", "The gap in r²SCAN is typically 20 to 30% too narrow, by our tests."], "values": {"refractive_index_at_long_wavelengths": 2.02, "electronic_permittivity": 4.06, "refractive_index_at_589_nm": 2.08, "refractive_index_at_589_nm_by_polarisation": {"along c": 2.07, "along b": 2.09, "perpendicular to the bc plane": 2.09}, "birefringence_at_long_wavelengths": 0.02, "birefringence_at_589_nm": 0.022, "abbe_number": 20, "onset_of_direct_absorption_at_1_per_μm_eV": 3.98, "onset_above_band_gap_eV": 0.36, "onset_of_direct_absorption_at_10_per_μm_eV": 4.34, "direct_absorption_at_589_nm_per_μm": 0, "efficiency_of_an_ideal_solar_cell_0.5_μm_thick_by_direct_absorption_percent": 0.0}, "structure": {"cell": {"a": 12.861, "b": 5.972, "c": 8.011, "beta": 108.15}, "sites": [["Sr", "4e", 0, 0.0467, 0.25], ["Sr", "8f", 0.1464, 0.4998, 0.5733], ["O", "4e", 0, 0.4586, 0.25], ["S", "8f", 0.1709, 0.0008, 0.0854]], "relaxed_in": "r²SCAN", "starting_structure": "a calculated one from the Alexandria database"}, "ground_state": {"method": "r²SCAN", "program": "dft", "energy_above_hull_meV_per_atom": 114, "magnetic_order": "none"}, "notes_on_the_results": {"notes": ["Every transition is moved up by 0.61 eV, which makes the least direct gap 3.68 eV, as in HSE06. The band gap in HSE06 is 3.62 eV, and without phonons nothing is absorbed between the two.", "The transition across r²SCAN's least direct gap, at Γ, is forbidden or nearly so: its Kane energy 2|p|²/m is under 0.01 eV. The first transition at that point whose mean Kane energy is 1 eV or more lies 0.62 eV higher.", "Direct absorption that is under 1 per μm, but can still matter in a thick piece, begins at the least direct gap of 3.68 eV.", "Some polarisation reaches 1 per μm at 3.95 eV, and at 4.31 eV all of them do, a spread of 0.35 eV. The first polarisation lies at 7° from c and the last along b, 90° apart.", "Up to 11 eV, the mean ε₂, smoothed by 0.1 eV, has a peak of 5.6 at 8.2 eV."]}, "run_times": {"this_property": ["HSE06 single point with band energies (12 atoms, 30 k-points, bands at 4 k-points): 16 s on 16 vCPUs (AMD EPYC).", "r²SCAN single point with independent-particle optics (12 atoms, 60 k-points, 132 bands, k·p interpolation between the k-points): 60 s on 4 vCPUs (AMD EPYC).", "r²SCAN single point with independent-particle optics (12 atoms, 60 k-points, 1 k-point for the optics, 55 empty bands): 23 s on 4 vCPUs (Intel Xeon).", "Together these used 9.8 vCPU-minutes."]}}